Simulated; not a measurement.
{"formula": "Sr2Fe2Ge2C", "space_group": "C2/m", "property": "magnetic ordering temperature, exchange couplings and magnons", "method": {"name": "r²SCAN linear response, with a classical Monte Carlo", "program": "The DFT code and UppASD 6.0.2"}, "notes": ["The spins are turned slightly, with all the electrons free to relax, and the energy is mapped on E = −Σ J e·e over pairs of unit vectors, so a positive J favours parallel spins.", "The Curie–Weiss temperature is much rougher than an ordering temperature, and can have the wrong sign where couplings compete.", "A coupling's neighbours are the number of such pairs that an atom of its first site has, on average.", "The remaining notes are on the crystal's structure and ground state.", "r²SCAN puts the magnetic metals Cr, Fe and Co too low in energy beside many of their compounds, so one that has been made can seem unstable, most of all where that element is among its competing phases.", "r²SCAN can give a metal moments that are too large, or that the real one lacks, and can choose the wrong order."], "caution": "Some of these results are doubtful; see the notes after them.", "values": {"neel_temperature_K": 311, "mean_field_temperature_K": 761, "curie_weiss_temperature_K": -800, "model_keeps_the_order": true, "magnon_bandwidth_meV": 225, "fastest_magnon_speed_km_per_s": 80, "mean_spins_with_what_they_induce_μB": {"Fe": 1.89}, "chief_couplings": [{"pair": "Fe–Fe", "distance_Å": 3.18, "neighbours": 2, "spins": "opposed", "J_meV": -62.4}, {"pair": "Fe–Fe", "distance_Å": 3.59, "neighbours": 1, "spins": "opposed", "J_meV": -92.5}, {"pair": "Fe–Fe", "distance_Å": 4.18, "neighbours": 2, "spins": "parallel", "J_meV": -1.8}, {"pair": "Fe–Fe", "distance_Å": 5.51, "neighbours": 2, "spins": "opposed", "J_meV": 4.1}, {"pair": "Fe–Fe", "distance_Å": 5.8, "neighbours": 2, "spins": "opposed", "J_meV": -4.8}, {"pair": "Fe–Fe", "distance_Å": 6.71, "neighbours": 2, "spins": "opposed", "J_meV": 9.8}]}, "structure": {"cell": {"a": 11.362, "b": 4.176, "c": 7.376, "beta": 127.9}, "sites": [["Sr", "4i", 0.4419, 0, 0.6988], ["Fe", "4i", 0.1844, 0, 0.0801], ["Ge", "4i", 0.188, 0, 0.7553], ["C", "2a", 0, 0, 0]], "relaxed_in": "r²SCAN", "starting_structure": "a calculated one from the Alexandria database"}, "ground_state": {"method": "r²SCAN", "program": "dft", "energy_above_hull_meV_per_atom": 149, "magnetic_order": "antiferromagnetic"}, "notes_on_the_results": {"notes": ["In this calculation it is a metal.", "All of one atom's couplings add up to: Fe +197 meV. In such a sum each counts as positive where it favours this order. The model fades them out between 12 and 24 Å, and each sum is of the faded ones, though the chief couplings are given whole. In the model, parallel spins lie 202 meV per spin above this order, with the structure held.", "In the model this order is stable against every small turn, so no spiral, canting or other order lies lower.", "The magnons are from linear spin-wave theory without anisotropy. The long waves' speed in the slowest direction couldn't be settled. The higher magnons would be broadened by the electrons' spin flips.", "The response is on a k-mesh of 756 points, with a smearing of 0.1 eV.", "A metal's distant couplings converge slowly. In our test on 142 metals of up to 16 atoms, by the force theorem, a k-mesh 1.5 times as fine, with the couplings faded out by 36 Å, changed the mean-field temperature by a median 1%. It changed those stiffnesses and magnon speeds that we would give as values by a median 3%, and one in ten by over 14%, and it reversed the order's stability against small turns in 9 of the metals."]}, "run_times": {"this_property": ["r²SCAN single point (7 atoms, 120 k-points, spin-polarised, light settings): 12 s on 4 vCPUs (Intel Xeon).", "r²SCAN single point with exchange couplings (7 atoms, 756 k-points, spin-polarised): 3.9 min on 16 vCPUs (Intel Xeon).", "UppASD, classical Heisenberg Monte Carlo temperature scan with the model's ground state and spin waves (2 spins and 837 couplings per cell, supercells of some thousands of spins): 7.0 min on 2 vCPUs (AMD EPYC).", "Together these used 78 vCPU-minutes."]}}